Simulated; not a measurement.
{"formula": "Ca2AgF6", "space_group": "P-1", "property": "dielectric response", "method": {"name": "r²SCAN finite displacements for the vibrations and the Born charges, by forces and Berry phases, and HSE06 perturbation theory for the electronic permittivity, at 0 K, in its magnetic order", "program": "dft", "known_error": "In our tests of this method on magnetic insulators in which HSE06 gave a value, most of them with a U, the electronic permittivity was typically 5% from the measured one (12 crystals, whose mean errors reached 10%), and the static one typically 7% (15, many measured at room temperature, whose mean errors reached 21%), but no tested crystal had a moment on a 4d or 5d metal."}, "notes": ["Perturbation theory here doesn't take r²SCAN with spin, so the electronic permittivity is HSE06's, on the same structure.", "The indices and the reflectance, at normal incidence, hold well below the gap and above the vibrations, and the polarisability is by Clausius and Mossotti's relation. A single permittivity is a mean over directions, and the single index and the reflectance follow from the mean electronic permittivity. The principal indices are listed lowest first, and the birefringence is their spread.", "Tensors have x along a and y in the plane of a and b, and a Born tensor is that of the atom at its site's listed position, with a row for each direction of the field. An element's sites are numbered in the structure's order.", "The listed frequencies are harmonic, at Γ and transverse, with each degenerate set given once. Stability away from Γ wasn't calculated.", "The remaining notes are on the crystal's structure and ground state.", "r²SCAN can choose the wrong magnetic order, or give one to a crystal that really has none."], "caution": "Some of these results are doubtful; see the notes after them.", "values": {"static_permittivity": 7.31, "electronic_permittivity": 2.47, "ionic_permittivity": 4.84, "refractive_index": 1.57, "principal_refractive_indices": [1.475, 1.578, 1.658], "birefringence": 0.183, "reflectance_below_the_gap": 0.049, "electronic_polarisability_Å3_per_formula_unit": 9.61, "static_permittivity_tensor": [[7.18, -0.01, -0.52], [-0.01, 7.78, 0.12], [-0.52, 0.12, 6.97]], "electronic_permittivity_tensor": [[2.47, 0.23, 0.01], [0.23, 2.46, -0.18], [0.01, -0.18, 2.48]], "born_charges_e": [{"site": "Ag", "mean": 2.15, "tensor": [[2.17, 0.47, -0.11], [0.55, 2.11, -0.33], [-0.07, -0.35, 2.18]]}, {"site": "Ca", "mean": 2.45, "tensor": [[2.39, 0.17, -0.02], [0.02, 2.49, -0.13], [-0.03, -0.09, 2.46]]}, {"site": "F1", "mean": -1.21, "tensor": [[-1.33, 0.01, -0.03], [0, -1.19, 0], [0, 0.09, -1.11]]}, {"site": "F2", "mean": -1.16, "tensor": [[-0.9, 0.04, 0.06], [0.02, -1.07, 0.3], [0.02, 0.18, -1.52]]}, {"site": "F3", "mean": -1.15, "tensor": [[-1.25, -0.45, 0.05], [-0.32, -1.28, -0.01], [0.04, -0.01, -0.93]]}], "infrared_active_frequencies_cm-1": [108, 119, 158, 176, 197, 243, 255, 300, 331, 341, 359, 373], "permittivity_that_each_adds": [0.13, 0.31, 0.46, 0.43, 0.02, 0.81, 0.91, 0.66, 0.69, 0.32, 0.11, 0.01], "other_optical_frequencies_cm-1": [142, 166, 192, 217, 223, 236, 272, 297, 320, 330, 393, 408], "highest_polar_longitudinal_frequency_cm-1": 495}, "structure": {"cell": {"a": 3.901, "b": 5.453, "c": 6.442, "alpha": 108.82, "beta": 106.23, "gamma": 94.37}, "sites": [["Ag", "1a", 0, 0, 0], ["Ca", "2i", 0.3256, 0.3341, 0.6652], ["F", "2i", 0.1615, 0.4628, 0.3456], ["F", "2i", 0.1889, 0.9513, 0.3291], ["F", "2i", 0.4539, 0.2563, 0.0134]], "relaxed_in": "r²SCAN", "starting_structure": "a calculated one from the Alexandria database"}, "ground_state": {"method": "r²SCAN", "program": "dft", "energy_above_hull_meV_per_atom": 39, "magnetic_order": "ferromagnetic"}, "notes_on_the_results": {"notes": ["Of the 4.84 that the ions add to the mean permittivity, 0.91 comes from the vibration at 255 cm⁻¹ (kinetic energy 61% F and 39% Ca), 0.81 from that at 243 cm⁻¹ (59% Ca and 33% F) and 0.69 from that at 331 cm⁻¹ (73% F and 18% Ca). The lowest vibration that adds 0.1 or more is at 108 cm⁻¹ (55% Ag, 29% Ca and 16% F), and adds 0.13. The polar vibrations' mean frequency, weighted by what each adds and taken over inverse squares, is 210 cm⁻¹.", "The lowest optical vibration's kinetic energy is 55% Ag, 29% Ca and 16% F, and the highest one's 98% F.", "Where the gap without exact exchange is narrow or closed, as it is here, HSE06's electronic permittivity can be far off.", "Whether it has a gap depends on its magnetic state, since it is a metal in at least one other that was tried.", "The structure's symmetry forbids piezoelectricity.", "For comparison, the crystal was relaxed again and calculated wholly in PBEsol, with a U of 5 eV on Ag. Its volume there is 0.5% smaller. Its gap on the k-mesh is then 1.58 eV. That gives a mean electronic permittivity of 2.83 and a static one of 8.19, with the lowest vibration at 100 cm⁻¹. That relaxation, and any run in PBEsol with phonons or Berry phases, count in this record's times, but not in its values.", "The remaining notes are on the crystal's structure and ground state.", "The crystal's relaxation began in space group Immm with 9 atoms in the primitive cell, and didn't keep that symmetry.", "Without a U, the gap in r²SCAN of a compound with moments on an open d shell can be several times too narrow."]}, "run_times": {"this_property": ["r²SCAN finite-difference Γ-point phonons with their ground state (9 atoms, 200 k-points, spin-polarised): 3.4 min on 16 vCPUs (Intel Xeon).", "r²SCAN single point with Berry-phase polarisation, 28 runs (9 atoms, 420 k-points, spin-polarised): 12 to 49 s each on 16 vCPUs (Intel Xeon), summing to 14 min.", "HSE06 single point (9 atoms, 80 k-points, spin-polarised): 66 s on 16 vCPUs (Intel Xeon).", "HSE06 DFPT permittivity and Born charges with their ground state (9 atoms, 80 k-points, further k-points of its own for the field's response, spin-polarised): 6.4 min on 32 vCPUs (Intel Xeon).", "PBEsol+U single point, 3 runs (spin-polarised): from 11 s (9 atoms, 360 k-points) to 18 s (36 atoms, 24 k-points) on 16 vCPUs (AMD EPYC), summing to 42 s.", "PBEsol+U search for the lowest filling of the orbitals (36 atoms, 8 k-points, spin-polarised, light settings): 5.2 min on 4 vCPUs (AMD EPYC).", "PBEsol+U relaxation, 2 runs (36 atoms, spin-polarised): 42 s (24 k-points, 7 steps) and 56 s (80 k-points, 2 steps) on 16 vCPUs (AMD EPYC).", "PBEsol+U single point with band energies, 3 runs (9 atoms, 360 k-points, spin-polarised): from 12 s (bands at 15 k-points) to 16 s (bands at 282 k-points) on 16 vCPUs (AMD EPYC), summing to 42 s.", "PBEsol+U DFPT Γ-point phonons, permittivity and Born charges with their ground state (9 atoms, 140 k-points, further k-points of its own for the field's response, spin-polarised): 93 s on 16 vCPUs (Intel Xeon).", "Together these used 9.9 vCPU-hours."]}}